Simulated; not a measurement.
{"subject": "In₂O₃ with Ta on 3.12% of the In sites (9.5×10²⁰ cm⁻³)", "series": ["Dopants on 3.12% of the In sites of In₂O₃ (9.5×10²⁰ cm⁻³)", "Ta on In in In₂O₃"], "host": {"name": "In₂O₃", "space_group": "Ia-3", "conventional_vectors_ang": {"a": [0.0, 0.0, -10.157], "b": [0.0, 10.157, 0.0], "c": [10.157, 0.0, 0.0]}, "about": "Its lattice was relaxed beforehand in our DFT code, with r²SCAN.", "conduction_edge_at": "Γ", "valence_edge_at": "0.19 of the way from Γ to H"}, "cell": {"about": "One neutral dopant in a periodic cell with the undoped lattice, so the dopants form an ordered array, all of them substitutional, with no pairs, clusters or compensating defects. It doesn't show whether so much can be dissolved, or how much of it would be active in a real sample. In particular, one neutral dopant can't form a negative DX centre by taking another's electron.", "formula": "In31O48Ta", "nearest_dopants_apart_ang": 10.2, "vectors_ang": [[10.157, 0.0, 0.0], [0.0, 10.157, 0.0], [0.0, 0.0, 10.157]]}, "structure": {"method": "r²SCAN in VASP 6.6.1 (our patched build), on a k-mesh of 3×3×3, through Γ, with our own optimiser. PBEsol first relaxed 12 starts with no symmetry in a cell of 80 atoms: the dopant on each of the 2 distinct sites, and on the best one or two, with its neighbours moved out or in, with a bond broken in either of two ways, and shaken. r²SCAN then relaxed the lowest few there, each with the symmetry that it nearly had, and the best once more with no symmetry and a bond stretched. That search was repeated in a cell of 40 atoms, where free electrons cost more, and its best form, if new, was tried too. A form with less symmetry is taken only if it's lower by about 0.03 eV. In r²SCAN, a dopant whose valence differs from the replaced atom's began with a moment, and unless one is given lost it, or was lower without it. A hybrid's own relaxation, which wasn't run, might trap a carrier that this leaves free.", "known_error": "The search can miss a lower form for a dopant with two or more spare electrons. ", "site": "In 24d, beside 6 O", "point_group": "2", "keeps_the_site's_symmetry": true, "dopant's_move_ang": 0.03, "bonds_ang": ["O 1.955", "O 1.955", "O 1.970", "O 1.970", "O 2.134", "O 2.134"], "the_replaced_atom's_bonds_ang": ["O 2.135", "O 2.135", "O 2.205", "O 2.205", "O 2.228", "O 2.228"], "atoms_near_the_dopant_ang": ["Ta 0.000 0.000 0.000", "O -1.434 -0.866 -1.008", "O -1.434 0.866 1.008", "O 0.638 -1.211 1.417", "O 0.638 1.211 -1.417", "O 1.186 -1.364 -1.134", "O 1.186 1.364 1.134", "In 2.250 0.018 2.549", "In 2.250 -0.018 -2.548", "In -0.308 -2.223 -2.574", "In -0.308 2.223 2.574", "In 2.250 -2.560 0.313", "In 2.250 2.560 -0.313", "O 3.517 0.974 -1.108", "O 3.517 -0.974 1.108", "In -2.871 0.015 -2.561", "In -2.871 -0.015 2.561", "In -0.343 -2.889 2.540", "In -0.343 2.889 -2.540", "In -2.886 -2.568 -0.313", "In -2.886 2.568 0.313", "O -1.415 -1.339 3.514", "O -1.415 1.339 -3.514", "O 0.896 -0.967 -3.935", "O 0.896 0.967 3.935"], "other_forms": [{"energy_over_it_eV": 0.23, "site": "In 8b, beside 6 O", "point_group": "-3", "keeps_the_site's_symmetry": true, "dopant's_move_ang": 0.0, "bonds_ang": ["O 2.009", "O 2.009", "O 2.009", "O 2.009", "O 2.009", "O 2.009"]}], "notes": ["Another site or form lies close, and the other methods might prefer it."]}, "lattice_strain": {"method": "r²SCAN in VASP 6.6.1 (our patched build): the doped cell's stress, less the undoped cell's and corrected for the plane waves' cutoff and the forces left on its atoms, over the host's stiffness. This is the strain that would free the cell, to first order, averaged over the dopant's orientations. It includes the free carriers' own effect. The bands below are at the undoped lattice, and the gap's further change is the undoped host's under this strain, in r²SCAN.", "known_error": "Against measured lattices, for 17 dopants in Si, Ge, diamond, GaAs, GaSb and two oxides, the median error in the strain over the dopants' density was 0.25 Å³, or 9%, with every sign right, which passed our check. In those oxides, Nb's in SrTiO₃ was 1% too large, and Sn's in In₂O₃ 37% too small. It has no layered host.", "mean_linear_strain_percent": 0.233, "linear_strain_over_the_dopants'_density_ang3": 2.44, "gap's_further_change_eV": -0.04}, "bands": {"method": "Each method is a self-consistent run in VASP 6.6.1 (our patched build) on the structure above, with a Gaussian smearing of 0.08 eV and no spin–orbit coupling. Our own script unfolds its orbitals by projecting them on the host's Bloch states. A doped cell's band edge is where most of the weight of the host's edge state has gone, so the dopant's own states may lie in the gap beyond it. Where the dopant splits degenerate states, an edge or valley is the mean of those that fold onto one k-point of the cell. Changes are from the same cell with no dopant, and an edge's own shift is against the mean potential at the cores of the host's atoms beyond the dopant's neighbours. A share on an atom is that of the weight within all the atoms' spheres. Carriers count as free where over half of their orbital (or 35%, if that gives a whole number of them) lies on the host's few states nearest the edge, or nearly all on its nearest dozen, and the edge itself holds some. Two filled orbitals that share one such state evenly count as one. The plane waves reach 430 eV, with the PAW files In_d_GW, O_GW and Ta_pv. The undoped host's Fermi surface for that many carriers comes from fine k-meshes of its primitive cell, in the same method, at 0 K, and gives the rigid bands' values. The unfolded band's shift and slope at one pair of k-points then give the values with the dopant, and those with the same carriers in a uniform background in its place. Those points lie away from the array's Bragg planes, on HSE06's surface for the nearest of 0.5, 1, 2 or 3 carriers in the cell. An ordered array also slows an orbital just by mixing in the host's states that it folds nearby, as a random alloy wouldn't. So the slope is divided by that which the same mixture of up to 14 of the nearest would have in the rigid bands. The Fermi level and the edges keep the array's repulsion between those states, except among nearly level ones, whose mean is taken. The optical mass is ne²/ε₀ωp², with ωp unscreened, so a measured plasma edge lies lower by about √ε∞. It has no enhancement by phonons. None of these functionals has the carriers' dynamical screening, which narrows a real doped crystal's gap, and only the hybrid has part of their exchange. The absorption edge is the lowest vertical transition that the carriers don't block, whether or not it's allowed, with no excitons or band tails. The band that holds no carriers is taken to shift as its edge does. The array folds host states near the conduction edge onto each other, and the dopant's self-consistent potential mixes them. The scattering potential is the root-mean-square matrix element between those that first become nearly level, about 1.21 eV from the edge and 0.62 Å⁻¹ apart, times the cell's volume. Where a second band is nearly level at the same wavevector, the mean includes the element with it too, which may be zero by symmetry. In the Born approximation the rate of scattering between them goes as its square. It isn't a mobility, and says nothing of scattering between other states. It's left out where the dopant mixes them strongly with further levels. Levels are from the doped cell's valence edge, and their ranges are over the k-points that were run. The dopant's own are the states with over a quarter of their weight on it, within the energies that were looked at.", "known_error": "The masses missed our check against measured plasma energies: for 10 pairs of host and dopant, HSE06's median error was 32%, and the meta-GGAs' 19 to 34%. In HSE06, Mo in In₂O₃ got no mass, and counts as a miss. P in Ge was within 1%, Sn in In₂O₃ about 10% too light, C in GaAs 45% too heavy, and Nb in SrTiO₃ 65% too light. Two labs' masses for Al in ZnO themselves differ by a factor of 1.8. The rise of the absorption edge, or of the Fermi level over the valence edge, missed our check: for 10 donors in oxides and GaN, HSE06's was always above the measured one, by a median of 0.24 eV, or 82%, and the meta-GGAs' by 0.23 to 0.29 eV. It had the right order in 39 of the 41 pairs of one lab's samples that differ by over 0.05 eV. The gap's narrowing by carriers missed our check: for Si in β-Ga₂O₃ and Zn in GaAs, HSE06 gave only about 12% of that inferred from measurements, and the meta-GGAs about 5%. In our tests on F in ZnO and Al in Si, a cutoff of 620 eV with finer grids moved the meta-GGAs' change of gap, Fermi level and mass by at most 1%. For Al in 54 atoms of Si, a finer k-mesh moved HSE06's by 3%, 1% and under 1%. The array's shape matters. For 147 dopants in two shapes of cell, scaled to one concentration, r²SCAN's change of gap differed by a median of 0.012 eV (28% of it), and for one in ten by over 0.04 eV, or more than its own size. Between two shapes of cell, for 120 donors and acceptors in r²SCAN, the dopant's effect on the Fermi level differed by a median of 0.006 eV (2% of its depth), and for one in ten by over 0.04 eV (9%). Its effect on the mass differed by under 4% of the mass for nine in ten. ", "HSE06, a screened hybrid": {"k_mesh": "2×2×2, shifted off Γ", "spin": "It was run without spin.", "outcome": "Each dopant gives 2 free electrons to the host's conduction band, or 1.9×10²¹ cm⁻³.", "undoped_gap_eV": 2.587, "gap_change_eV": -0.113, "conduction_edge": {"shift_eV": -0.194, "weight_kept_percent": 99, "on_the_dopant_percent": 0.7}, "valence_edge": {"shift_eV": -0.081, "weight_kept_percent": 90, "on_the_dopant_percent": 0.0, "split_between": [{"shift_eV": -0.301, "weight_percent": 8}, {"shift_eV": -0.061, "weight_percent": 82}]}, "free_electrons": {"with_the_dopant": {"fermi_level_above_the_conduction_edge_eV": 1.693, "fermi_level_above_the_valence_edge_eV": 4.167, "absorption_edge's_rise_eV": 1.601, "optical_mass_in_electron_masses": 0.459, "unscreened_plasma_energy_eV": 2.39}, "undoped_in_a_uniform_background": {"gap_change_eV": -0.215, "fermi_level_above_the_conduction_edge_eV": 1.783, "absorption_edge's_rise_eV": 1.59, "optical_mass_in_electron_masses": 0.426, "unscreened_plasma_energy_eV": 2.49}, "undoped_with_rigid_bands": {"fermi_level_above_the_conduction_edge_eV": 1.708, "absorption_edge's_rise_eV": 1.73, "optical_mass_in_electron_masses": 0.44, "unscreened_plasma_energy_eV": 2.45, "states_at_the_fermi_level_per_eV_cm3": 2.3e+21}}, "band_at_the_fermi_surface": {"slope_over_the_undoped_band's": 0.96, "with_only_the_seven_nearest_put_down_to_the_array": 0.96, "with_the_array's_own_slowing": 0.95, "weight_kept_percent": 92, "on_the_dopant_percent": 3.4, "mostly_in_its_shell": "d", "on_the_replaced_atom_when_undoped_percent": 1.6}, "scattering_potential_for_electrons_eV_ang3": 29.0, "dopant's_own_levels": [{"shell": "d", "lies": "in the conduction band", "mean_eV": 5.37, "range_eV": [5.33, 5.43], "filled_percent": 0, "on_the_dopant_percent": 50}, {"shell": "d", "lies": "in the conduction band", "mean_eV": 5.86, "range_eV": [5.83, 5.88], "filled_percent": 0, "on_the_dopant_percent": 40}], "energies_looked_at_eV": [-1.1, 6.0]}, "r²SCAN, a meta-GGA": {"k_mesh": "3×3×3, through Γ", "spin": "It was run without spin.", "outcome": "Each dopant gives 2 free electrons to the host's conduction band, or 1.9×10²¹ cm⁻³.", "undoped_gap_eV": 1.647, "gap_change_eV": 0.057, "conduction_edge": {"shift_eV": -0.021, "weight_kept_percent": 99, "on_the_dopant_percent": 0.7}, "valence_edge": {"shift_eV": -0.079, "weight_kept_percent": 89, "on_the_dopant_percent": 0.0, "split_between": [{"shift_eV": -0.296, "weight_percent": 8}, {"shift_eV": -0.06, "weight_percent": 82}]}, "free_electrons": {"with_the_dopant": {"fermi_level_above_the_conduction_edge_eV": 1.608, "fermi_level_above_the_valence_edge_eV": 3.312, "absorption_edge's_rise_eV": 1.687, "optical_mass_in_electron_masses": 0.504, "unscreened_plasma_energy_eV": 2.29}, "undoped_in_a_uniform_background": {"gap_change_eV": -0.042, "fermi_level_above_the_conduction_edge_eV": 1.702, "absorption_edge's_rise_eV": 1.681, "optical_mass_in_electron_masses": 0.462, "unscreened_plasma_energy_eV": 2.39}, "undoped_with_rigid_bands": {"fermi_level_above_the_conduction_edge_eV": 1.691, "absorption_edge's_rise_eV": 1.713, "optical_mass_in_electron_masses": 0.462, "unscreened_plasma_energy_eV": 2.39, "states_at_the_fermi_level_per_eV_cm3": 2.4e+21}, "rigid_bands'_change_with_spin_orbit_coupling": {"fermi_level's_depth_eV": -0.002, "optical_mass_percent": 0}}, "band_at_the_fermi_surface": {"slope_over_the_undoped_band's": 0.92, "with_only_the_seven_nearest_put_down_to_the_array": 0.92, "with_the_array's_own_slowing": 0.91, "weight_kept_percent": 91, "on_the_dopant_percent": 3.8, "mostly_in_its_shell": "d", "on_the_replaced_atom_when_undoped_percent": 1.7}, "scattering_potential_for_electrons_eV_ang3": 26.0, "dopant's_own_levels": [{"shell": "d", "lies": "in the conduction band", "mean_eV": 4.24, "range_eV": [3.99, 4.37], "filled_percent": 0, "on_the_dopant_percent": 53}, {"shell": "d", "lies": "in the conduction band", "mean_eV": 4.9, "range_eV": [4.69, 5.18], "filled_percent": 0, "on_the_dopant_percent": 39}], "energies_looked_at_eV": [-1.1, 5.2]}, "TASK, a meta-GGA made for band gaps": {"k_mesh": "3×3×3, through Γ", "spin": "It was run without spin.", "outcome": "Each dopant gives 2 free electrons to the host's conduction band, or 1.9×10²¹ cm⁻³.", "undoped_gap_eV": 2.672, "gap_change_eV": -0.003, "conduction_edge": {"shift_eV": -0.086, "weight_kept_percent": 99, "on_the_dopant_percent": 0.8}, "valence_edge": {"shift_eV": -0.082, "weight_kept_percent": 89, "on_the_dopant_percent": 0.0, "split_between": [{"shift_eV": -0.3, "weight_percent": 9}, {"shift_eV": -0.06, "weight_percent": 81}]}, "free_electrons": {"with_the_dopant": {"fermi_level_above_the_conduction_edge_eV": 1.505, "fermi_level_above_the_valence_edge_eV": 4.174, "absorption_edge's_rise_eV": 1.527, "optical_mass_in_electron_masses": 0.529, "unscreened_plasma_energy_eV": 2.23}, "undoped_in_a_uniform_background": {"gap_change_eV": -0.107, "fermi_level_above_the_conduction_edge_eV": 1.612, "absorption_edge's_rise_eV": 1.531, "optical_mass_in_electron_masses": 0.458, "unscreened_plasma_energy_eV": 2.4}, "undoped_with_rigid_bands": {"fermi_level_above_the_conduction_edge_eV": 1.593, "absorption_edge's_rise_eV": 1.618, "optical_mass_in_electron_masses": 0.46, "unscreened_plasma_energy_eV": 2.39, "states_at_the_fermi_level_per_eV_cm3": 2.4e+21}}, "band_at_the_fermi_surface": {"slope_over_the_undoped_band's": 0.87, "with_only_the_seven_nearest_put_down_to_the_array": 0.87, "with_the_array's_own_slowing": 0.86, "weight_kept_percent": 86, "on_the_dopant_percent": 7.4, "mostly_in_its_shell": "d", "on_the_replaced_atom_when_undoped_percent": 1.7}, "scattering_potential_for_electrons_eV_ang3": 28.0, "dopant's_own_levels": [{"shell": "d", "lies": "in the conduction band", "mean_eV": 4.83, "range_eV": [4.59, 5.01], "filled_percent": 0, "on_the_dopant_percent": 51}, {"shell": "d", "lies": "in the conduction band", "mean_eV": 5.45, "range_eV": [5.33, 5.64], "filled_percent": 0, "on_the_dopant_percent": 41}], "energies_looked_at_eV": [-1.1, 6.2]}, "LAK, a meta-GGA made for gaps and bonding": {"k_mesh": "3×3×3, through Γ", "spin": "It was run without spin.", "outcome": "Each dopant gives 2 free electrons to the host's conduction band, or 1.9×10²¹ cm⁻³.", "undoped_gap_eV": 1.913, "gap_change_eV": 0.068, "conduction_edge": {"shift_eV": -0.009, "weight_kept_percent": 99, "on_the_dopant_percent": 0.8}, "valence_edge": {"shift_eV": -0.077, "weight_kept_percent": 89, "on_the_dopant_percent": 0.0, "split_between": [{"shift_eV": -0.29, "weight_percent": 8}, {"shift_eV": -0.058, "weight_percent": 82}]}, "free_electrons": {"with_the_dopant": {"fermi_level_above_the_conduction_edge_eV": 1.57, "fermi_level_above_the_valence_edge_eV": 3.552, "absorption_edge's_rise_eV": 1.658, "optical_mass_in_electron_masses": 0.504, "unscreened_plasma_energy_eV": 2.28}, "undoped_in_a_uniform_background": {"gap_change_eV": -0.015, "fermi_level_above_the_conduction_edge_eV": 1.66, "absorption_edge's_rise_eV": 1.665, "optical_mass_in_electron_masses": 0.461, "unscreened_plasma_energy_eV": 2.39}, "undoped_with_rigid_bands": {"fermi_level_above_the_conduction_edge_eV": 1.654, "absorption_edge's_rise_eV": 1.674, "optical_mass_in_electron_masses": 0.462, "unscreened_plasma_energy_eV": 2.39, "states_at_the_fermi_level_per_eV_cm3": 2.4e+21}}, "band_at_the_fermi_surface": {"slope_over_the_undoped_band's": 0.92, "with_only_the_seven_nearest_put_down_to_the_array": 0.92, "with_the_array's_own_slowing": 0.91, "weight_kept_percent": 91, "on_the_dopant_percent": 4.2, "mostly_in_its_shell": "d", "on_the_replaced_atom_when_undoped_percent": 1.7}, "scattering_potential_for_electrons_eV_ang3": 25.0, "dopant's_own_levels": [{"shell": "d", "lies": "in the conduction band", "mean_eV": 4.46, "range_eV": [4.22, 4.59], "filled_percent": 0, "on_the_dopant_percent": 56}, {"shell": "d", "lies": "in the conduction band", "mean_eV": 5.12, "range_eV": [4.92, 5.39], "filled_percent": 0, "on_the_dopant_percent": 43}], "energies_looked_at_eV": [-1.1, 5.5]}, "agreement": "The methods agree on the number of free carriers. At the undoped lattice the gap narrows in HSE06, and widens in r²SCAN and LAK, and changes by no more than 0.01 eV in TASK. Against the rigid bands', the optical mass changes by no more than 8% in HSE06, and rises in r²SCAN, TASK and LAK. That difference may be due to the correction for the array, rather than to the functionals."}, "run_times": ["PBEsol relaxation of a doped cell in VASP, 12 runs (80 atoms): 358 to 1,191 s each on 16 vCPUs (AMD EPYC, Intel Xeon).", "r²SCAN relaxation of a doped cell in VASP, 10 runs (40 to 80 atoms): 1,170 to 9,449 s each on 32 vCPUs (AMD EPYC, Intel Xeon).", "PBEsol relaxation of a doped cell in VASP, 12 runs (40 atoms): 120 to 576 s each on 8 vCPUs (AMD EPYC, Intel Xeon).", "r²SCAN relaxation of a doped cell in VASP, 2 runs (40 atoms): 714 to 2,174 s each on 16 vCPUs (AMD EPYC, Intel Xeon).", "r²SCAN bands of the doped cell in VASP (80 atoms): 1,661 s on 32 vCPUs (AMD EPYC).", "r²SCAN bands of the undoped cell in VASP (80 atoms): 1,084 s on 32 vCPUs (AMD EPYC).", "r²SCAN bands of the undoped cell with carriers in a uniform background in VASP (80 atoms): 980 s on 32 vCPUs (AMD EPYC).", "TASK bands of the doped cell in VASP (80 atoms): 2,458 s on 32 vCPUs (AMD EPYC).", "TASK bands of the undoped cell in VASP (80 atoms): 790 s on 32 vCPUs (AMD EPYC).", "TASK bands of the undoped cell with carriers in a uniform background in VASP (80 atoms): 970 s on 32 vCPUs (Intel Xeon).", "LAK bands of the doped cell in VASP (80 atoms): 1,249 s on 32 vCPUs (AMD EPYC).", "LAK bands of the undoped cell in VASP (80 atoms): 625 s on 32 vCPUs (AMD EPYC).", "LAK bands of the undoped cell with carriers in a uniform background in VASP (80 atoms): 794 s on 32 vCPUs (Intel Xeon).", "HSE06 bands of the doped cell in VASP (80 atoms): 8,207 s on 32 vCPUs (AMD EPYC).", "HSE06 bands of the undoped cell in VASP (80 atoms): 4,888 s on 32 vCPUs (Intel Xeon).", "HSE06 bands of the undoped cell with carriers in a uniform background in VASP (80 atoms): 5,786 s on 32 vCPUs (AMD EPYC).", "r²SCAN stress of the doped cell in VASP (80 atoms): 1,630 s on 32 vCPUs (AMD EPYC).", "r²SCAN stress of the undoped cell in VASP (80 atoms): 1,470 s on 16 vCPUs (AMD EPYC)."]}